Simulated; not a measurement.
{"material": "Ni(001) on N-ended TaN(11−21) (ε-TaN structure)", "family": "metal films on conducting carbides and nitrides", "design": {"metal": "Ni(001)", "substrate": "epsilon-TaN(11-21):N"}, "interface": "Ni(001) on N-ended TaN(11−21) (ε-TaN structure)", "metal_structure": "fcc", "model": "A clean film on a clean face, at 0 K. It is strained to a common cell with at least six of its atoms to a layer, and never to a smaller one or a multiple of that, even where the two lattices match, so it usually meets the face at many different sites. The work of adhesion is the work to part them, or twice the metal's surface energy if that is less. The contact angle follows from it by the Young–Dupré equation.", "method": "r²SCAN+rVV10 with PAW at 450 eV, in the DFT code. The learned potential PET-MAD searched for the face's reconstruction and the film's placing, and DFT relaxed the lowest that it found, with the ceramic's lower half held and the film's outer layers rigid. There is no dipole correction. Each material's crystal and surface energy, and an insulator's band edges, were calculated once beforehand, and aren't among this design's timed runs.", "check_against_measurements": {"summary": "The work of adhesion was compared with published wetting, mostly read at second hand (Samsonov 1980, Xiao 1996, Nicholas 1998, Frage 2002, and others). Nearly all is of liquid drops, whose works were divided by 0.78, the median ratio of the liquids' measured tensions to the calculated surface energies. Only six pairs on these crystals were scored, too few for a verdict. Changes between Ag, Cu, Co and Ni on TiN were 0.89 J/m² off, against 1.68 for predicting none. The one change of substrate was 2.7 J/m² off, against a single doubtful angle for Co on ZrN, so the least change is supported only for a change of metal. On TiN and TiC, Ag, Cu, Co and Sn came out 0.5 to 1.2 J/m² too high. Pairs that reacted in the laboratory or were disputed were left out, though some are allowed here, such as Co on TiC. The angle was not scored, and the height is unchecked. Those six are all on the rock salt structure. Two that were found later, Cu on Mo₂C and Ag on Ti₂SnC, were missed by 0.1 and 0.2 J/m². The second was calculated to wet fully, so its value is just twice silver's surface energy. The other structures are unchecked, as are films of Sb, Bi and compounds.", "properties": {"work of adhesion": {"bar": "missed, with an error in a change of 1.30 J/m² where at most 0.45 was allowed, on 4 independent changes where 8 were needed", "least_change_taken_as_resolved": "1.5 J/m²"}}}, "warnings": ["This face's ending names its highest atoms, or an ionic crystal's highest cation, which needn't make up its whole outer plane.", "The pair was screened for reactions by a potential with no spin, which can miss this metal's."], "work_of_adhesion_J_per_m2": 3.41, "work_to_part_J_per_m2": 3.41, "work_to_part_before_sides_relax_J_per_m2": 4.21, "work_to_part_by_PET_MAD_J_per_m2": 3.12, "contact_angle_degrees": 80, "metal_surface_energy_J_per_m2": 2.91, "ceramic_surface_energy_mean_of_both_faces_J_per_m2": 3.29, "first_layer_above_highest_ceramic_atom_angstrom": 1.42, "first_layer_to_nearest_ceramic_atom": {"Ni–Ta": {"least_angstrom": 2.28, "mean_angstrom": 2.61}, "Ni–N": {"least_angstrom": 1.84, "mean_angstrom": 2.35}}, "in_the_top_angstrom_of_a_cell_of_the_bare_face": "2 N and 1 Ta", "area_angstrom2": 105.0, "film_principal_strains": [0.0293, -0.0012], "angle_as_laid_between_film_shortest_in_plane_bond_and_face_shortest_repeat_degrees": 7.9, "k_mesh": [3, 2, 1], "crystals": ["TaN is indexed in P-62m, with a = 5.189 Å, c = 2.904 Å, as DFT relaxed it. It started from the Crystallography Open Database's entry 2106407, which PET-MAD relaxed first."], "structure_relaxed_by_PET_MAD": {"cell_angstrom": [[6.792, 5.886, 0.0], [-4.255, 11.772, 0.0], [0.0, 0.0, 26.122]], "elements": ["Ta", "Ta", "Ta", "N", "N", "N", "N", "N", "N", "N", "N", "N", "Ta", "Ta", "Ta", "Ta", "Ta", "Ta", "Ta", "Ta", "Ta", "N", "N", "N", "N", "N", "N", "N", "N", "N", "Ta", "Ta", "Ta", "Ta", "Ta", "Ta", "Ta", "Ta", "Ta", "N", "N", "N", "N", "N", "N", "N", "N", "N", "Ta", "Ta", "Ta", "Ta", "Ta", "Ta", "Ta", "Ta", "Ta", "N", "N", "N", "N", "N", "N", "N", "N", "N", "Ta", "Ta", "Ta", "Ta", "Ta", "Ta", "Ta", "Ta", "Ta", "N", "N", "N", "N", "N", "N", "N", "N", "N", "Ta", "Ta", "Ta", "Ta", "Ta", "Ta", "Ni", "Ni", "Ni", "Ni", "Ni", "Ni", "Ni", "Ni", "Ni", "Ni", "Ni", "Ni", "Ni", "Ni", "Ni", "Ni", "Ni", "Ni", "Ni", "Ni", "Ni", "Ni", "Ni", "Ni", "Ni", "Ni", "Ni", "Ni", "Ni", "Ni", "Ni", "Ni", "Ni", "Ni", "Ni", "Ni", "Ni", "Ni", "Ni", "Ni", "Ni", "Ni", "Ni", "Ni", "Ni", "Ni", "Ni", "Ni", "Ni", "Ni", "Ni", "Ni", "Ni", "Ni", "Ni", "Ni", "Ni", "Ni", "Ni", "Ni", "Ni", "Ni", "Ni", "Ni", "Ni", "Ni", "Ni", "Ni"], "positions_angstrom": [[-0.048, 7.252, 13.795], [0.703, 13.186, 13.755], [5.863, 7.303, 13.631], [-2.998, 10.154, 13.743], [2.032, 4.278, 13.704], [2.862, 10.167, 13.59], [0.21, 15.079, 14.0], [-1.614, 3.222, 13.796], [-0.592, 9.139, 14.015], [-0.527, 11.724, 13.154], [4.504, 5.874, 13.292], [-1.393, 5.826, 13.281], [0.928, 10.17, 13.06], [1.793, 16.078, 13.134], [0.04, 4.232, 13.101], [3.38, 12.108, 13.103], [-2.53, 12.098, 13.202], [2.508, 6.173, 13.124], [-1.99, 9.14, 12.277], [3.085, 3.255, 12.266], [3.896, 9.171, 12.175], [0.783, 5.916, 11.803], [1.666, 11.856, 11.765], [6.744, 5.964, 11.857], [-0.236, 9.765, 11.323], [0.596, 15.675, 11.351], [-1.092, 3.902, 11.3], [3.947, 13.374, 11.411], [-1.999, 13.365, 11.436], [3.068, 7.459, 11.429], [1.0, 7.979, 11.137], [1.863, 13.898, 11.136], [0.19, 2.107, 11.12], [-1.262, 6.037, 11.139], [-0.409, 11.923, 11.108], [4.674, 6.037, 11.138], [-3.403, 10.794, 10.27], [1.702, 4.894, 10.247], [2.542, 10.794, 10.212], [-0.616, 7.573, 9.768], [0.229, 13.459, 9.768], [5.33, 7.573, 9.768], [-1.631, 11.439, 9.424], [3.47, 5.553, 9.424], [4.315, 11.439, 9.424], [2.493, 15.014, 9.424], [0.802, 3.241, 9.424], [1.648, 9.128, 9.424], [-2.7, 7.691, 9.216], [-1.855, 13.577, 9.216], [3.246, 7.691, 9.216], [-0.436, 9.653, 9.216], [0.409, 15.539, 9.216], [-1.282, 3.767, 9.216], [0.267, 6.555, 8.24], [1.113, 12.441, 8.24], [6.214, 6.555, 8.24], [-2.008, 9.183, 7.776], [3.093, 3.297, 7.776], [3.938, 9.183, 7.776], [2.9, 13.083, 7.514], [1.209, 1.311, 7.514], [2.055, 7.197, 7.514], [0.223, 10.76, 7.514], [5.324, 4.874, 7.514], [-0.622, 4.874, 7.514], [2.683, 15.224, 7.27], [0.992, 3.452, 7.27], [1.837, 9.338, 7.27], [-1.865, 11.279, 7.268], [3.236, 5.393, 7.268], [4.081, 11.279, 7.268], [-1.084, 8.114, 6.273], [-0.238, 14.0, 6.273], [4.863, 8.114, 6.273], [-3.497, 10.895, 5.946], [1.604, 5.009, 5.946], [2.45, 10.895, 5.946], [0.676, 8.833, 5.5], [1.521, 14.719, 5.5], [-0.17, 2.947, 5.5], [-2.049, 6.472, 5.503], [-1.203, 12.358, 5.503], [3.898, 6.472, 5.503], [2.627, 12.909, 5.502], [0.936, 1.137, 5.502], [1.782, 7.023, 5.502], [0.432, 11.007, 5.502], [5.533, 5.121, 5.502], [-0.413, 5.121, 5.502], [10.893, 12.185, 15.273], [4.734, 8.905, 15.529], [7.774, 10.782, 15.365], [5.297, 11.455, 15.25], [2.922, 12.136, 15.548], [8.668, 13.121, 15.359], [5.429, 14.037, 15.512], [3.288, 14.317, 14.565], [1.303, 15.214, 15.569], [9.219, 15.548, 15.334], [6.783, 16.183, 15.492], [4.399, 16.658, 15.477], [2.226, 17.578, 15.494], [7.445, 18.557, 15.955], [5.101, 19.086, 15.412], [7.18, 8.253, 15.478], [9.924, 9.714, 15.236], [4.79, 4.97, 17.19], [5.515, 7.347, 17.162], [8.559, 9.142, 17.184], [6.244, 9.855, 17.13], [3.889, 10.497, 17.157], [9.284, 11.535, 17.14], [6.894, 12.256, 17.051], [4.53, 12.87, 17.224], [2.272, 13.688, 17.223], [9.968, 13.945, 17.16], [7.598, 14.576, 17.094], [5.233, 15.342, 17.334], [2.89, 16.0, 17.209], [8.331, 16.912, 17.237], [5.85, 17.662, 17.242], [3.606, 18.443, 17.217], [6.566, 20.238, 17.233], [10.771, 12.383, 18.888], [4.677, 8.921, 18.888], [7.724, 10.652, 18.888], [5.375, 11.344, 18.888], [3.026, 12.037, 18.888], [8.422, 13.076, 18.888], [6.073, 13.768, 18.888], [3.724, 14.46, 18.888], [1.375, 15.153, 18.888], [9.12, 15.499, 18.888], [6.771, 16.192, 18.888], [4.422, 16.884, 18.888], [2.073, 17.577, 18.888], [7.469, 18.615, 18.888], [5.12, 19.308, 18.888], [7.026, 8.228, 18.888], [10.073, 9.959, 18.888], [4.805, 4.939, 20.622], [5.503, 7.363, 20.622], [8.55, 9.094, 20.622], [6.201, 9.786, 20.622], [3.852, 10.479, 20.622], [9.248, 11.518, 20.622], [6.899, 12.21, 20.622], [4.55, 12.902, 20.622], [2.201, 13.595, 20.622], [9.946, 13.941, 20.622], [7.597, 14.634, 20.622], [5.248, 15.326, 20.622], [2.899, 16.018, 20.622], [8.295, 17.057, 20.622], [5.946, 17.75, 20.622], [3.597, 18.442, 20.622], [6.644, 20.173, 20.622]]}, "structure_relaxed_by_DFT": {"cell_angstrom": [[6.792, 5.886, 0.0], [-4.255, 11.772, 0.0], [0.0, 0.0, 26.122]], "elements": ["Ta", "Ta", "Ta", "N", "N", "N", "N", "N", "N", "N", "N", "N", "Ta", "Ta", "Ta", "Ta", "Ta", "Ta", "Ta", "Ta", "Ta", "N", "N", "N", "N", "N", "N", "N", "N", "N", "Ta", "Ta", "Ta", "Ta", "Ta", "Ta", "Ta", "Ta", "Ta", "N", "N", "N", "N", "N", "N", "N", "N", "N", "Ta", "Ta", "Ta", "Ta", "Ta", "Ta", "Ta", "Ta", "Ta", "N", "N", "N", "N", "N", "N", "N", "N", "N", "Ta", "Ta", "Ta", "Ta", "Ta", "Ta", "Ta", "Ta", "Ta", "N", "N", "N", "N", "N", "N", "N", "N", "N", "Ta", "Ta", "Ta", "Ta", "Ta", "Ta", "Ni", "Ni", "Ni", "Ni", "Ni", "Ni", "Ni", "Ni", "Ni", "Ni", "Ni", "Ni", "Ni", "Ni", "Ni", "Ni", "Ni", "Ni", "Ni", "Ni", "Ni", "Ni", "Ni", "Ni", "Ni", "Ni", "Ni", "Ni", "Ni", "Ni", "Ni", "Ni", "Ni", "Ni", "Ni", "Ni", "Ni", "Ni", "Ni", "Ni", "Ni", "Ni", "Ni", "Ni", "Ni", "Ni", "Ni", "Ni", "Ni", "Ni", "Ni", "Ni", "Ni", "Ni", "Ni", "Ni", "Ni", "Ni", "Ni", "Ni", "Ni", "Ni", "Ni", "Ni", "Ni", "Ni", "Ni", "Ni"], "positions_angstrom": [[-0.054, 7.239, 13.727], [0.651, 13.162, 13.714], [5.778, 7.283, 13.662], [-2.968, 10.145, 13.723], [2.059, 4.267, 13.675], [2.887, 10.171, 13.589], [0.258, 15.094, 13.984], [-1.549, 3.265, 13.802], [-0.536, 9.138, 14.018], [-0.561, 11.67, 13.136], [4.499, 5.811, 13.23], [-1.397, 5.79, 13.248], [0.946, 10.144, 13.048], [1.813, 16.051, 13.105], [0.074, 4.199, 13.077], [3.396, 12.098, 13.132], [-2.564, 12.098, 13.219], [2.512, 6.16, 13.168], [-1.977, 9.13, 12.251], [3.109, 3.238, 12.242], [3.915, 9.15, 12.163], [0.809, 5.938, 11.822], [1.664, 11.893, 11.82], [6.766, 5.97, 11.849], [-0.23, 9.773, 11.305], [0.604, 15.678, 11.322], [-1.094, 3.903, 11.286], [3.941, 13.37, 11.392], [-2.016, 13.358, 11.409], [3.07, 7.458, 11.396], [1.013, 7.978, 11.13], [1.862, 13.905, 11.132], [0.175, 2.1, 11.12], [-1.252, 6.033, 11.132], [-0.413, 11.925, 11.111], [4.686, 6.034, 11.125], [-3.408, 10.794, 10.256], [1.693, 4.901, 10.239], [2.529, 10.807, 10.221], [-0.616, 7.573, 9.768], [0.229, 13.459, 9.768], [5.33, 7.573, 9.768], [-1.631, 11.439, 9.424], [3.47, 5.553, 9.424], [4.315, 11.439, 9.424], [2.493, 15.014, 9.424], [0.802, 3.241, 9.424], [1.648, 9.128, 9.424], [-2.7, 7.691, 9.216], [-1.855, 13.577, 9.216], [3.246, 7.691, 9.216], [-0.436, 9.653, 9.216], [0.409, 15.539, 9.216], [-1.282, 3.767, 9.216], [0.267, 6.555, 8.24], [1.113, 12.441, 8.24], [6.214, 6.555, 8.24], [-2.008, 9.183, 7.776], [3.093, 3.297, 7.776], [3.938, 9.183, 7.776], [2.9, 13.083, 7.514], [1.209, 1.311, 7.514], [2.055, 7.197, 7.514], [0.223, 10.76, 7.514], [5.324, 4.874, 7.514], [-0.622, 4.874, 7.514], [2.683, 15.224, 7.27], [0.992, 3.452, 7.27], [1.837, 9.338, 7.27], [-1.865, 11.279, 7.268], [3.236, 5.393, 7.268], [4.081, 11.279, 7.268], [-1.084, 8.114, 6.273], [-0.238, 14.0, 6.273], [4.863, 8.114, 6.273], [-3.497, 10.895, 5.946], [1.604, 5.009, 5.946], [2.45, 10.895, 5.946], [0.676, 8.833, 5.5], [1.521, 14.719, 5.5], [-0.17, 2.947, 5.5], [-2.049, 6.472, 5.503], [-1.203, 12.358, 5.503], [3.898, 6.472, 5.503], [2.627, 12.909, 5.502], [0.936, 1.137, 5.502], [1.782, 7.023, 5.502], [0.432, 11.007, 5.502], [5.533, 5.121, 5.502], [-0.413, 5.121, 5.502], [10.842, 12.314, 15.394], [4.764, 8.898, 15.56], [7.775, 10.736, 15.395], [5.347, 11.461, 15.307], [2.974, 12.092, 15.586], [8.589, 13.078, 15.425], [5.438, 14.01, 15.492], [3.303, 14.264, 14.549], [1.344, 15.147, 15.564], [9.229, 15.503, 15.373], [6.815, 16.165, 15.538], [4.424, 16.671, 15.498], [2.21, 17.544, 15.541], [7.503, 18.526, 15.929], [5.173, 19.101, 15.458], [7.225, 8.174, 15.504], [9.982, 9.761, 15.298], [4.82, 4.93, 17.191], [5.562, 7.327, 17.197], [8.601, 9.097, 17.212], [6.282, 9.809, 17.153], [3.913, 10.466, 17.192], [9.297, 11.488, 17.175], [6.92, 12.218, 17.1], [4.564, 12.845, 17.244], [2.299, 13.658, 17.246], [9.999, 13.9, 17.176], [7.631, 14.569, 17.145], [5.261, 15.313, 17.339], [2.918, 15.962, 17.228], [8.359, 16.9, 17.261], [5.905, 17.63, 17.26], [3.654, 18.403, 17.232], [6.617, 20.189, 17.253], [10.806, 12.352, 18.927], [4.712, 8.89, 18.927], [7.759, 10.621, 18.927], [5.41, 11.314, 18.927], [3.061, 12.006, 18.927], [8.457, 13.045, 18.927], [6.108, 13.737, 18.927], [3.759, 14.43, 18.927], [1.41, 15.122, 18.927], [9.155, 15.468, 18.927], [6.806, 16.161, 18.927], [4.457, 16.853, 18.927], [2.108, 17.546, 18.927], [7.504, 18.585, 18.927], [5.155, 19.277, 18.927], [7.061, 8.198, 18.927], [10.108, 9.929, 18.927], [4.84, 4.908, 20.66], [5.538, 7.332, 20.66], [8.584, 9.063, 20.66], [6.235, 9.756, 20.66], [3.886, 10.448, 20.66], [9.282, 11.487, 20.66], [6.933, 12.179, 20.66], [4.584, 12.872, 20.66], [2.235, 13.564, 20.66], [9.98, 13.91, 20.66], [7.631, 14.603, 20.66], [5.282, 15.295, 20.66], [2.933, 15.988, 20.66], [8.329, 17.026, 20.66], [5.98, 17.719, 20.66], [3.631, 18.411, 20.66], [6.678, 20.143, 20.66]]}, "run_times": ["search of a film's placings with PET-MAD (158 atoms): 243 s on 16 vCPUs (AMD EPYC).", "r²SCAN+rVV10 relaxation of a slab (158 atoms): 814 s on 60 vCPUs (AMD EPYC).", "r²SCAN+rVV10 relaxation of a slab, 4 runs (68 to 90 atoms): 69 to 2,539 s each on 16 vCPUs (AMD EPYC)."]}